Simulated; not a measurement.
{"formula": "LaNi6Al6", "space_group": "Immm", "property": "electric field gradients and quadrupole couplings", "method": {"name": "r²SCAN", "program": "our DFT code", "known_error": "In our tests on 74 crystals, 83 quadrupole couplings of various elements lay typically 10% from the measured ones, and within 25% four times in five, though small ones can be far off."}, "notes": ["The gradients are for atoms at rest. Vzz is the tensor's principal value of largest size. A coupling is the size of eQVzz/h, for the isotope's tabulated quadrupole moment Q (Stone, IAEA, INDC(NDS)-0833, 2021). A site's number counts its element's sites in the structure's order."], "caution": "Some of these results are doubtful; see the notes after them.", "structure": {"cell": {"a": 4.922, "b": 8.41, "c": 8.685}, "sites": [["La", "2a", 0, 0, 0], ["Ni", "4h", 0, 0.2618, 0.5], ["Ni", "8k", 0.25, 0.25, 0.25], ["Al", "4g", 0, 0.3443, 0], ["Al", "4i", 0, 0, 0.3506], ["Al", "4j", 0.5, 0, 0.2051]], "relaxed_in": "r²SCAN", "starting_structure": "a guess, made by putting other elements into a known structure and scaling its cell"}, "values": {"sites": {"La": {"Vzz_1e21_V_per_m2": -6.57, "asymmetry": 0.81, "isotope": "139La", "quadrupole_coupling_size_MHz": 32.7, "highest_NQR_line_MHz": 6.52}, "Ni1": {"Vzz_1e21_V_per_m2": -1.81, "asymmetry": 0.05, "isotope": "61Ni", "quadrupole_coupling_size_MHz": 7.07, "highest_NQR_line_MHz": 3.54}, "Ni2": {"Vzz_1e21_V_per_m2": 1.73, "asymmetry": 0.76, "isotope": "61Ni", "quadrupole_coupling_size_MHz": 6.78, "highest_NQR_line_MHz": 3.7}, "Al1": {"Vzz_1e21_V_per_m2": -0.95, "asymmetry": 0.84, "Vzz_axis": "along b (along its bonds to Al and La)", "isotope": "27Al", "quadrupole_coupling_size_MHz": 3.35, "highest_NQR_line_MHz": 0.909}, "Al2": {"Vzz_1e21_V_per_m2": 2.34, "asymmetry": 0.77, "Vzz_axis": "along a", "isotope": "27Al", "quadrupole_coupling_size_MHz": 8.31, "highest_NQR_line_MHz": 2.28}, "Al3": {"Vzz_1e21_V_per_m2": -2.8, "asymmetry": 0.84, "Vzz_axis": "along b", "isotope": "27Al", "quadrupole_coupling_size_MHz": 9.92, "highest_NQR_line_MHz": 2.69}}}, "ground_state": {"method": "r²SCAN", "program": "our DFT code", "energy_above_hull_meV_per_atom": 121, "magnetic_order": "none"}, "notes_on_the_results": {"notes": ["By Löwdin's projections, Al1's p orbital along the axis of Vzz holds 0.78 electrons, and the two across it 0.77 each on average; Al2's p orbital along the axis of Vzz holds 0.66 electrons, and the two across it 0.84 each on average; Al3's p orbital along the axis of Vzz holds 0.93 electrons, and the two across it 0.72 each on average. These counts move charge from anions to cations, so they compare only between sites with like neighbours, and to about 0.03 electron. In our tests such counts followed large changes of a gradient, but not always those of about 10%.", "The gradient at Ni1 and Ni2 is less sure than the known error says. In our repeats of gradients over 0.3 × 10²¹ V/m² that passed our other checks, our DFT code's and VASP's sizes differed by over a quarter at 17 of 48 sites of Ni and 12 of 44 of Ir, against 4% of all others.", "At La, Ni1 and Ni2, a coarser mesh of k-points may change the gradient by up to a quarter, or by 0.04 × 10²¹ V/m² where it is small.", "Where the asymmetry is near 1, Vzz's sign and axis say little."]}, "run_times": {"this_property": ["Our DFT code, r²SCAN single point with electric field gradients, 2 runs (13 atoms): 11 s (500 k-points) and 17 s (1,215 k-points) on 16 vCPUs (AMD EPYC).", "Our DFT code, r²SCAN single point (13 atoms, 500 k-points): 13 s on 16 vCPUs (AMD EPYC).", "Together these used 11 vCPU-minutes."]}}